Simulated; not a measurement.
{"formula": "InTiS2", "space_group": "P3m1", "property": "Bader charges", "method": {"name": "r²SCAN+rVV10, with Bader's analysis of the density", "program": "our DFT code", "known_error": "In our tests on over 100 crystals, our DFT code's and VASP's mean charges of an element differed by 0.01 e in the median, and by about 0.3 e at most, in perchlorates, where our DFT code's match a calculation with all the electrons."}, "notes": ["A Bader charge is not an oxidation state: in a salt it's usually smaller, and in an alloy it also counts how the atoms share the space.", "Our own script averages the atoms' charges, and gives any maximum of the density on a bond between two like atoms of a non-metal or metalloid to those atoms.", "Electrons between the atoms, as in an electride, count as an atom's unless the density has a maximum there."], "caution": "The crystal's structure or ground state is in some doubt; see the notes after the results.", "values": {"mean_charges_e": {"In": 0.38, "Ti": 1.78, "S": -1.08}, "mean_basin_volumes_Å3": {"In": 27.2, "Ti": 8.8, "S": 23.6}}, "structure": {"cell": {"a": 3.371, "c": 8.443}, "sites": [["In", "1a", 0, 0, 0], ["Ti", "1b", "1/3", "2/3", 0.498], ["S", "1a", 0, 0, 0.6689], ["S", "1c", "2/3", "1/3", 0.3277]], "relaxed_in": "r²SCAN+rVV10", "starting_structure": "a calculated one from the Alexandria database"}, "ground_state": {"method": "r²SCAN+rVV10", "program": "our DFT code", "energy_above_hull_meV_per_atom": 35, "magnetic_order": "none"}, "notes_on_the_results": {"notes": ["The remaining notes are on the crystal's structure and ground state.", "Another structure of this formula, one from Alexandria in space group R-3m, lies 14 meV per atom below the crystal."]}, "run_times": {"this_property": ["Our DFT code, r²SCAN+rVV10 single point with Bader charges (4 atoms, 3,087 k-points): 17 s on 4 vCPUs (AMD EPYC)."]}}